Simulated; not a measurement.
{"formula": "OsP2", "space_group": "Pnnm", "property": "electric field gradients and quadrupole couplings", "method": {"name": "r²SCAN", "program": "dft", "known_error": "These runs use's own PAW data, which differ from the ground state's."}, "notes": ["The gradients are for atoms at rest. Vzz is the tensor's principal value of largest size. A coupling is the size of eQVzz/h, for the isotope's tabulated quadrupole moment Q (Stone, IAEA, INDC(NDS)-0833, 2021).", "Spin–orbit coupling is left out, which can move the gradients at and beside Os. In our tests it moved some heavy elements' by next to nothing, and Bi's in Bi₂Se₃ by over half.", "We haven't compared a gradient at Os with measurement, so the known error doesn't cover it."], "structure": {"cell": {"a": 5.101, "b": 5.909, "c": 2.943}, "sites": [["Os", "2a", 0, 0, 0], ["P", "4g", 0.1633, 0.3729, 0]], "relaxed_in": "r²SCAN", "starting_structure": "a measured one from the Crystallography Open Database"}, "values": {"sites": {"Os": {"Vzz_1e21_V_per_m2": 42.5, "asymmetry": 0.65, "Vzz_axis": "along c", "isotope": "189Os", "quadrupole_coupling_size_MHz": 884, "highest_NQR_line_MHz": 472}, "P": {"Vzz_1e21_V_per_m2": -7.36, "asymmetry": 0.56}}}, "ground_state": {"method": "r²SCAN", "program": "dft", "energy_above_hull_meV_per_atom": 0, "magnetic_order": "none"}, "notes_on_the_results": {"notes": ["By Löwdin's projections in the DFT code, Os's d orbitals hold 7.14 electrons, and dxy + dx²−y² − (dxz + dyz)/2 − dz² is +0.26, with z along the axis of Vzz. These counts move charge from anions to cations, so they compare only between sites with like neighbours, and to about 0.03 electron. A positive imbalance makes Vzz more positive, but uneven p orbitals, which aren't counted, often outweigh it.", "The remaining notes are on the crystal's structure and ground state.", "At its size, the gap in r²SCAN is typically 20 to 40% too narrow, by our tests, and can be under half the real one."]}, "run_times": {"this_property": ["r²SCAN single point with electric field gradients (6 atoms, 420 k-points): 12 s on 4 vCPUs (Intel Xeon).", "r²SCAN single point (6 atoms, 420 k-points): 8 s on 4 vCPUs (AMD EPYC).", "Together these used 80 vCPU-seconds."]}}